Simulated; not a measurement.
{"formula": "Ta4Zn3", "space_group": "P6/mmm", "property": "surface energy and work function", "of": {"face": "(1 0 -1 1)", "terminations": ["2 Zn, with Ta at 0.79 Å beneath it as cut", "Ta, with Ta at 0.31 Å and Zn at 0.86 Å beneath it as cut"]}, "method": {"name": "r²SCAN on a slab", "program": "dft", "known_error": "In our r²SCAN tests, work functions were 0.2 eV too low on average and up to 0.7 (37 faces of 16 crystals), and five elements' mean surface energies within 21% of measurement; compounds' are untested."}, "notes": ["The surface stress is rough: in our test on one face of a metal, it went from 0.8 to 1.9 N/m with the mesh and the thickness.", "The cut breaks 29.7 Ta–Zn (2.84 to 2.93 Å), 23.8 Ta–Ta (2.44 to 3.14 Å) and 5.9 Zn–Zn (2.51 Å) bonds per nm², for the two new faces together.", "The slab's two sides differ, so its energy and stress are their means, and any pair of numbers is in the order of the terminations.", "The slab is bare and stoichiometric. A learned potential (PET-OMat) chose its cut and starting positions, from which r²SCAN relaxed it, with its middle held. A reconstruction may have been missed, and no other thickness was tried.", "The values leave out spin–orbit coupling."], "structure": {"cell": {"a": 5.019, "c": 5.1}, "sites": [["Ta", "2c", "1/3", "2/3", 0], ["Ta", "2e", 0, 0, 0.2392], ["Zn", "3g", 0.5, 0, 0.5]], "relaxed_in": "r²SCAN", "starting_structure": "a calculated one, made by putting other elements into a structure from the Materials Project or the Crystallography Open Database and relaxing it with the learned potential PET-OMat", "slab": {"atoms": 28, "thickness_A": 13.2, "surface_cell": {"a": 5.02, "b": 7.16, "gamma": 69.5}}}, "values": {"mean_surface_energy_J_per_m2": 2.63, "work_function_eV": [4.23, 3.96], "mean_tensile_surface_stress_averaged_over_directions_N_per_m": 2.9, "outer_atoms_move_out_from_slab_middle_A": [{"Zn": -0.11}, {"Ta": -0.12}]}, "ground_state": {"method": "r²SCAN", "program": "dft", "energy_above_hull_meV_per_atom": 0, "magnetic_order": "none"}, "notes_on_the_results": {"notes": ["Another cut of this face gives 2.63 J/m²."]}, "run_times": {"this_property": ["The learned potential PET-OMat, first guess at the structure, which DFT may not use (7 atoms): 11 s on 4 vCPUs (AMD EPYC).", "The learned potential PET-OMat, screening and relaxations of candidate slabs, 3 runs (at most 112 atoms): from 28 s (1 face) to 3.9 min (12 faces) on 16 vCPUs, summing to 5.1 min.", "r²SCAN relaxation in a fixed cell, 5 runs (cell with vacuum): from 25 s (21 atoms, 64 k-points, 6 steps) to 1.9 min (56 atoms, 24 k-points, 6 steps) on 16 vCPUs (Intel Xeon), summing to 7.1 min.", "r²SCAN single point, 4 runs: from 16 s (7 atoms, 1,573 k-points) to 4.0 min (7 atoms, 2,420 k-points) on 4 vCPUs (Intel Xeon), summing to 7.2 min.", "r²SCAN single point, 6 runs: from 38 s (14 atoms, 960 k-points) to 1.7 min (56 atoms, 64 k-points, cell with vacuum) on 16 vCPUs (Intel Xeon), summing to 7.0 min.", "Together these used 5.6 vCPU-hours.", "These runs were for 5 cuts of its faces together."]}}